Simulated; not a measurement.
{"formula": "PbZrO3", "space_group": "Pm-3m", "property": "lattice thermal conductivity", "of": {"temperature_K": 300}, "method": {"name": "harmonic phonons by finite displacements in r²SCAN", "program": "Our DFT code for the forces and phonopy 4.13 for the interpolation, with our own scripts for the force constants and sums", "known_error": "In our tests of r²SCAN, 11 of 136 crystals with a measured structure had an imaginary mode, and in 7 crystals whose lowest mode was at 20i to 73i cm⁻¹, VASP's lay within 9 cm⁻¹ of it."}, "notes": ["The vibrations are calculated without spin–orbit coupling, which can shift them with such heavy atoms.", "The remaining notes are on the crystal's structure and ground state.", "The gap in r²SCAN is typically 20 to 30% too narrow, by our tests.", "With spin–orbit coupling a gap in r²SCAN is usually too narrow, so it needn't be nearer the real one than the gap without."], "caution": "Some of these results are doubtful; see the notes after them.", "values": {"conductivity_W_per_m_K": null}, "structure": {"cell": {"a": 4.16}, "sites": [["Pb", "1a", 0, 0, 0], ["Zr", "1b", 0.5, 0.5, 0.5], ["O", "3c", 0, 0.5, 0.5]], "relaxed_in": "r²SCAN", "starting_structure": "a calculated one from the Materials Project"}, "ground_state": {"method": "r²SCAN", "program": "our DFT code", "energy_above_hull_meV_per_atom": 92, "magnetic_order": "none"}, "notes_on_the_results": {"notes": ["No conductivity was calculated, since the Boltzmann equation needs every phonon to be real.", "There are imaginary modes at 10 of the 10 wavevectors that were calculated. The lowest calculated mode is 181i cm⁻¹ at R. It has 100% of its kinetic energy on O. O moves furthest. So the crystal would distort at 0 K, unless zero-point motion prevents it. Heat can make such a structure stable, which harmonic phonons can't show.", "The remaining notes are on the crystal's structure and ground state.", "Another structure of this formula, a measured one (COD 2003071) in space group Pbam, lies 58 meV per atom below the crystal."]}, "run_times": {"this_property": ["Our DFT code, r²SCAN single point, 10 runs: from 5 s (5 atoms, 256 k-points) to 22 s (10 atoms, 128 k-points) on 4 vCPUs (AMD EPYC), summing to 2.5 min.", "Our DFT code, r²SCAN single point, 15 runs (20 atoms, 64 k-points): 9 to 12 s each on 16 vCPUs (AMD EPYC), summing to 2.7 min.", "Our DFT code, r²SCAN DFPT permittivity and Born charges with their ground state (5 atoms, 256 k-points, 256-point k-mesh for the density and further k-points of its own for the field's response): 10 s on 4 vCPUs (AMD EPYC).", "phonopy, phonon spectrum and thermal properties from given force constants (5 atoms): 2 s on 4 vCPUs (Intel Xeon).", "phonopy, phonon density of states from given force constants (5 atoms): 2 s on 4 vCPUs (Intel Xeon).", "Together these used 54 vCPU-minutes."]}}